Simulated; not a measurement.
{"formula": "Zn0.5Mg0.5Al2O4", "space_group": "Fd-3m", "property": "random alloy", "of": {"alloy": "Zn1-xMgxAl2O4", "x": 0.5}, "method": {"name": "r²SCAN on a special quasirandom cell of 112 atoms, at 0 K and without the entropy of mixing; the gap is HSE06's without spin–orbit coupling, self-consistent on one k-point, plus what a dense mesh adds in the end members, and with degenerate band edges averaged", "program": "The DFT code, and icet 4.0 for the arrangement", "known_error": "In our tests on 19 crystals other than halides to which it gave over 6 eV, HSE06 missed the measured gap, mostly an edge of absorption, by 0.65 eV on average, and was usually too narrow; in 15 alloys, mostly of tetrahedral semiconductors, its bowing was 0.2 eV off on average."}, "notes": ["In our tests two codes' mixing energies differed by up to 1.3 meV per atom, which here would be 0.04 eV in the interaction parameter.", "The distances are means over each shared site's 4 nearest atoms.", "The formation energy is relative to hcp Mg, hcp Zn, fcc Al and O₂ molecules.", "Our list of phases has no other structure of this formula, so none was compared.", "Coordinates of k are in the reciprocal axes of the conventional cell."], "caution": "Some of these results are doubtful; see the notes after them.", "values": {"band_gap_eV": 6.48, "band_gap_with_spin_orbit_eV": 6.48, "gap_type": null, "valence_top_at": "near k = (0.24, 0.24, 0.05)", "conduction_bottom_at": "Γ", "least_direct_gap_eV": 6.48, "bowing_at_this_x_eV": 0.43, "end_members_gaps_in_this_structure_eV": {"ZnAl2O4": 5.99, "MgAl2O4": 7.18}, "mixing_energy_meV_per_atom": -0.7, "interaction_parameter_eV_per_shared_site": -0.02, "formation_energy_eV_per_atom": -3.076, "density_g_per_cm3": 4.1, "volume_Å3_per_atom": 9.43, "volume_above_vegards_law_percent": 0.0, "mean_nearest_neighbour_distances_Å": {"Zn–O": 1.95, "Mg–O": 1.94}}, "structure": {"origin_choice": 2, "cell": {"a": 8.082}, "sites": [[{"Zn": 0.5, "Mg": 0.5}, "8a", 0.125, 0.125, 0.125], ["Al", "16d", 0.5, 0.5, 0.5], ["O", "32e", 0.2639, 0.2639, 0.2639]], "relaxed_in": "r²SCAN", "starting_structure": "one between the relaxed ZnAl2O4 and MgAl2O4, both begun in the structure of ZnAl2O4, which is a measured one from the Crystallography Open Database"}, "ground_state": {"method": "r²SCAN", "program": "dft", "energy_above_hull_meV_per_atom": 0}, "notes_on_the_results": {"notes": ["The direct and indirect gaps are too close to tell which is the smaller.", "The structure is the supercell's average, in ZnAl2O4's symmetry, and the atoms lie up to 0.01 Å from its sites. A learned potential took the relaxation's first steps, and DFT finished it."]}, "run_times": {"this_property": ["r²SCAN single point, 6 runs (14 atoms): from 4 s (4×4×4 k-mesh, spin-polarised) to 17 s (4×4×4 k-mesh) on 4 vCPUs, summing to 48 s.", "r²SCAN relaxation, 2 runs (14 atoms, 4×4×4 k-mesh, 5 steps): 6 to 11 s each on 4 vCPUs.", "r²SCAN relaxation (112 atoms, 2×2×2 k-mesh, 4 steps): 38 s on 16 vCPUs (AMD EPYC).", "r²SCAN single point with band energies, 6 runs (14 atoms): from 4 s (4×4×4 k-mesh, bands at 32 k-points) to 15 s (2×2×2 k-mesh, bands at 2 k-points) on 4 vCPUs, summing to 44 s.", "r²SCAN single point with band energies (112 atoms, 1 k-point, bands at 13 k-points): 55 s on 16 vCPUs (AMD EPYC).", "The learned potential PET-MAD, first guess at the structure, which DFT may not use (14 atoms): 21 s on 4 vCPUs (AMD EPYC).", "The learned potential PET-MAD, relaxations of the shaken end members, with the choice of their supercell (112 atoms): 92 s on 4 vCPUs (AMD EPYC).", "HSE06 single point with band energies, 4 runs (14 atoms, bands at 2 k-points): from 10 s to 19 s (both of those: 4×4×4 k-mesh) on 16 vCPUs (AMD EPYC), summing to 55 s.", "icet and the learned potential PET-MAD, search for a special quasirandom structure, and its relaxation to start DFT from (112 atoms): 25 s on 4 vCPUs (Intel Xeon).", "r²SCAN+SOC single point with band energies, 2 runs (14 atoms, 2×2×2 k-mesh, bands at 2 k-points): 8 to 29 s each on 4 vCPUs (AMD EPYC).", "HSE06 single point with unfolded bands (112 atoms, 1 k-point, bands at 2 k-points): 7.4 min on 16 vCPUs (AMD EPYC).", "Together these used 3.0 vCPU-hours.", "Its runs, timed or not, include those on its pure end members."]}}